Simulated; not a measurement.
{"formula": "LaPu2N4", "space_group": "Cmc2_1", "property": "magnetic ground state among collinear orders", "method": {"name": "r²SCAN", "program": "dft", "known_error": "On compounds of Ce, Yb and the actinides in our tests, it told rightly whether a magnet has a net moment or is an antiferromagnet in 29 of 41, and gave moments to 30 of 43 that have no magnetic order."}, "notes": ["The moments are spins alone, and a site's is that within a sphere whose radius is about 0.4 of its atom's shortest bond.", "A label such as Pu1 counts that element's sites, in the structure's order.", "The values with spin–orbit coupling rest on a further run, with no atom moved and the spins started along c. All the others leave it out. A small change in an actinide's spin doesn't show that the coupling matters little.", "A partly filled 5f shell has several states in r²SCAN, and a calculation can end in one that is up to 0.1 eV per atom above the lowest, with another gap and another ranking of the magnetic orders. An order of the 5f electrons can distort a crystal far more here than it really does: in our tests it strained a cubic one by 3.5%.", "The moments on plutonium are the spins alone, without the orbital moment, which opposes the spin and is usually as large or larger. The real moments on plutonium, and their order, may be quite different, or they may vanish.", "The fillings of the 5f orbitals in these states weren't compared, so some of the difference between them may not be a coupling of the spins.", "r²SCAN puts the filled 5f levels of plutonium too high and the empty ones too low, so the real gap may be much wider than r²SCAN's.", "The ground state's two gaps alone don't show whether spin–orbit coupling has inverted the bands."], "caution": "Some of these results are doubtful; see the notes after them.", "values": {"magnetic_order": "ferromagnetic", "kind_of_order_is_decided_in_this_method": true, "net_moment_μB_per_formula_unit": 7.0, "magnetisation_T": 0.76, "site_moments_μB": {"Pu1": 2.91, "Pu2": 3.47, "N1": -0.17, "N4": -0.19, "N2": -0.16, "N3": -0.23}, "with_spin_orbit": {"sizes_of_spin_moments_μB": {"Pu": {"from": 2.75, "to": 3.29}, "N": 0.17}, "net_spin_moment_μB_per_formula_unit": 6.73}, "without_it_on_the_same_k_points": {"sizes_of_spin_moments_μB": {"Pu": {"from": 2.91, "to": 3.47}, "N": 0.19}, "net_spin_moment_μB_per_formula_unit": 7.0}, "list_of_orders_from_another_structure_or_filling": [{"order": "parallel spins", "energy_meV_per_magnetic_atom": 0}, {"order": "spins opposed in none of the Pu–Pu pairs at 3.40 Å, none at 3.47 Å, none at 3.52 Å, all at 3.90 Å and none at 4.86 Å", "energy_meV_per_magnetic_atom": 27}, {"order": "spins opposed in all of the Pu–Pu pairs at 3.40 Å, none at 3.47 Å, none at 3.52 Å, none at 3.90 Å and all at 4.86 Å", "energy_meV_per_magnetic_atom": 46}, {"order": "spins opposed in none of the Pu–Pu pairs at 3.40 Å, all at 3.47 Å, half at 3.52 Å, none at 3.90 Å and all at 4.86 Å", "energy_meV_per_magnetic_atom": 78}]}, "structure": {"cell": {"a": 3.499, "b": 11.52, "c": 10.689}, "sites": [["La", "4a", 0, 0.1052, 0], ["Pu", "4a", 0, 0.3663, 0.1772], ["Pu", "4a", 0, 0.3667, 0.8141], ["N", "4a", 0, 0.0117, 0.2498], ["N", "4a", 0, 0.2681, 0.6367], ["N", "4a", 0, 0.2839, 0.3438], ["N", "4a", 0, 0.4498, 0.0082]], "relaxed_in": "r²SCAN", "starting_structure": "a calculated one from the Alexandria database"}, "ground_state": {"method": "r²SCAN", "program": "dft", "energy_above_hull_meV_per_atom": 0}, "notes_on_the_results": {"notes": ["By their coarse meshes of k-points, the list's energies can be several meV off.", "The runs in the list of orders had another structure, spin state or filling of the orbitals than the ground state, so their energies don't measure the coupling of its spins.", "The crystal's relaxation began in space group Cmcm with 14 atoms in the primitive cell, and didn't keep that symmetry.", "The pairs that N bridges at over 140° are Pu–N–Pu at 4.88 Å (175°).", "This is the lowest state found from 13 collinear starts. The list's distances and energies, per Pu, are from rougher runs with fewer k-points, on the structure to which parallel spins first relaxed. With the two compared states relaxed and with the full k-points, the best other state lies 45 meV per Pu higher. The list leaves out further states, from +79 up.", "Parallel spins gain 87 meV per Pu by a distortion that changes the crystal's symmetry, to which an opposed order led, and the comparison allows for that. Much of that gain may come from another filling of the f orbitals, and not from the atoms' moves."]}}